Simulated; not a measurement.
{"formula": "Ru6ZnAl5", "space_group": "Immm", "property": "relaxed structure and formation energy", "method": {"name": "r²SCAN", "program": "dft", "known_error": "On alloys and other crystals with few anions or none in our tests, it missed measured formation enthalpies by 0.05 eV per atom and volumes by 1.5% on average. Its competing phases and elements may have used any of our builds. Put on one zero, their energies agreed within 0.13 meV per atom in nine of ten, but about one magnetic run in fifty ended in another state."}, "notes": ["A learned potential took the relaxation's first steps, and DFT finished it. No distortion of lower symmetry was looked for, except any that an order of spins or orbitals brings, so the crystal may be unstable against one.", "The hull is built from a list of measured and predicted phases of these elements, in the same method. Most of those were relaxed by a learned potential and then loosely by DFT, which in a few left the potential's cell as it was.", "In our tests the cohesive energies of 22 transition metals missed by 0.4 eV per atom on average, and a compound carries its elements' errors in proportion.", "The states at the Fermi level are averaged over about 0.1 eV.", "A label such as Ru1 counts that element's sites, in the structure's order.", "The formation energy is relative to hcp Ru, hcp Zn and fcc Al.", "Our list of phases has no other structure of this formula, so none was compared."], "values": {"formation_energy_eV_per_atom": -0.567, "energy_above_hull_meV_per_atom": 46, "cohesive_energy_eV_per_atom": 5.33, "band_gap_eV": 0.0, "states_at_fermi_level_per_eV_per_atom": 0.87, "unenhanced_sommerfeld_coefficient_mJ_per_K2_per_mol_of_atoms": 2.05, "density_g_per_cm3": 8.41, "volume_Å3_per_atom": 13.28, "magnetic_order": "none", "dimensions_of_bonding": 3, "is_polar": false, "nearest_neighbours_Å": {"Ru–Al": 2.58, "Ru–Zn": 2.58}, "neighbours": {"Ru1": "2 Zn at 2.58 Å, 6 Al (2 at 2.58 and 4 at 2.59 Å) and 6 Ru (1 at 2.97 and 5 at 2.99 Å)", "Ru2": "7 Al (6 at 2.58 and 1 at 2.59 Å), 1 Zn at 2.58 Å and 6 Ru (4 at 2.98 and 2 at 2.99 Å)", "Zn": "8 Ru at 2.58 Å and 6 Al (2 at 2.98 and 4 at 2.99 Å)", "Al1": "8 Ru at 2.59 Å, 2 Zn at 2.98 Å and 4 Al at 2.98 Å", "Al2": "8 Ru (6 at 2.58 and 2 at 2.59 Å), 4 Al at 2.98 Å and 2 Zn at 2.99 Å", "Al3": "8 Ru at 2.58 Å and 6 Al at 2.98 Å"}, "lowest_mixture_of_other_formulas": [{"formula": "RuAl", "space_group": "Pm-3m", "share_of_atoms": 0.833, "formation_energy_eV_per_atom": -0.712, "structure_is_from": "the Materials Project"}, {"formula": "RuZn3", "space_group": "I4/mmm", "share_of_atoms": 0.111, "formation_energy_eV_per_atom": -0.175, "structure_is_from": "the Materials Project"}, {"formula": "Ru", "share_of_atoms": 0.056}], "energy_above_that_mixture_meV_per_atom": 46}, "structure": {"cell": {"a": 4.222, "b": 5.96, "c": 12.666}, "sites": [["Ru", "4g", 0, 0.2495, 0], ["Ru", "8l", 0, 0.2502, 0.3332], ["Zn", "2b", 0, 0.5, 0.5], ["Al", "2c", 0.5, 0.5, 0], ["Al", "4i", 0, 0, 0.1673], ["Al", "4j", 0.5, 0, 0.3336]], "relaxed_in": "r²SCAN", "before_relaxation": {"source": "a calculated one from the Alexandria database", "space_group": "Immm", "cell": {"a": 4.254, "b": 6.01, "c": 12.786}, "sites": [["Ru", "4g", 0, 0.2516, 0], ["Ru", "8l", 0, 0.2489, 0.333], ["Zn", "2b", 0, 0.5, 0.5], ["Al", "2c", 0.5, 0.5, 0], ["Al", "4i", 0, 0, 0.1666], ["Al", "4j", 0.5, 0, 0.3328]]}}, "notes_on_the_results": {"notes": ["No lower state came from starting with parallel or opposed spins."]}, "run_times": {"relaxation_and_ground_state": ["The learned potential PET-MAD, first guess at the structure, which DFT may not use (12 atoms): 17 s on 4 vCPUs (AMD EPYC).", "r²SCAN single point, 9 runs (12 atoms): from 12 s (192 k-points, light settings) to 30 s (192 k-points, spin-polarised, light settings) on 4 vCPUs (AMD EPYC), summing to 3.2 min.", "r²SCAN single point, 2 runs (24 atoms, 96 k-points, spin-polarised, light settings): 12 to 16 s each on 16 vCPUs (AMD EPYC).", "r²SCAN relaxation, 2 runs (12 atoms, 4 steps): 7 s (243 k-points) and 12 s (540 k-points) on 16 vCPUs (AMD EPYC).", "r²SCAN single point with band energies (12 atoms, 320 k-points, bands at 235 k-points): 9 s on 16 vCPUs (AMD EPYC).", "Together these used 29 vCPU-minutes."]}}